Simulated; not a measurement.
{"formula": "RbLi6(BO3)2F", "space_group": "Pnma", "property": "surface energy and band edges", "of": {"face": "(0 1 0)", "terminations": ["Li, with O at 0.54 Å beneath it as cut", "RbF, with Li at 1.77 Å beneath it as cut"]}, "method": {"name": "r²SCAN on a slab, with HSE06 for the band edges that are marked so", "program": "dft", "known_error": "In our tests on ten faces, ionisation energies were on average 0.4 eV off in HSE06 and 0.8 in r²SCAN, and up to 1.1 and 1.7 too low (MgO), and seven faces' affinities 0.3 and 0.4 eV off on average, and up to 0.9 and 1.2; the surface energy is untested."}, "notes": ["The cut breaks 9.3 Rb–O (3.14 to 3.20 Å) and 4.7 Li–F (1.79 Å) bonds per nm², for the two new faces together.", "The slab's two sides differ, so its energy and stress are their means, and any pair of numbers is in the order of the terminations.", "The slab is bare and stoichiometric. A learned potential (PET-OMat) chose its cut and starting positions, from which r²SCAN relaxed it, with its middle held. A reconstruction may have been missed.", "The remaining notes are on the crystal's structure and ground state.", "The gap in r²SCAN is typically 20 to 30% too narrow, by our tests."], "structure": {"cell": {"a": 8.427, "b": 15.972, "c": 5.08}, "sites": [["Rb", "4c", 0.1245, 0.25, 0.1127], ["Li", "8d", 0.0729, 0.0579, 0.8636], ["Li", "8d", 0.2001, 0.0372, 0.2981], ["Li", "8d", 0.2135, 0.6391, 0.1176], ["B", "8d", 0.0704, 0.587, 0.5946], ["O", "8d", 0.071, 0.1055, 0.5229], ["O", "8d", 0.0776, 0.5713, 0.8642], ["O", "8d", 0.2096, 0.5773, 0.4518], ["F", "4c", 0.3171, 0.25, 0.5907]], "relaxed_in": "r²SCAN", "starting_structure": "a measured one from the Crystallography Open Database", "slab": {"atoms": 128, "thickness_A": 31.9, "surface_cell": {"a": 5.08, "b": 8.43, "gamma": 90.0}}}, "values": {"mean_surface_energy_J_per_m2": 0.36, "ionisation_energy_eV": [5.21, 4.89], "electron_affinity_eV": [0.09, -0.23], "ionisation_energy_hse06_eV": [6.06, 5.74], "electron_affinity_hse06_eV": [-0.16, -0.48], "mean_tensile_surface_stress_averaged_over_directions_N_per_m": 0.3, "outer_atoms_move_out_from_slab_middle_A": [{"Li": -0.17}, {"Rb": -0.06, "F": 0.01}]}, "ground_state": {"method": "r²SCAN", "program": "dft", "energy_above_hull_meV_per_atom": 5, "magnetic_order": "none"}, "notes_on_the_results": {"notes": ["The slab's lowest empty level lies 0.6 eV below the crystal's conduction band. It isn't counted as a state of the face, since it is bound by under 0.7 eV, if at all, and so probably spreads into the vacuum."]}, "run_times": {"this_property": ["The learned potential PET-OMat, first guess at the structure, which DFT may not use (64 atoms): 20 s on 4 vCPUs (AMD EPYC).", "The learned potential PET-OMat, screening and relaxations of candidate slabs, 5 runs: from 9 s (at most 128 atoms) to 25 min (at most 200 atoms, 9 faces) on 16 vCPUs, summing to 50 min.", "r²SCAN single point, 16 runs: from 10 s (64 atoms, 24 k-points) to 3.1 min (320 atoms, 3 k-points, cell with vacuum) on 16 vCPUs, summing to 17 min.", "r²SCAN relaxation in a fixed cell, 8 runs (cell with vacuum): from 24 s (64 atoms, 8 k-points, 4 steps) to 3.6 min (192 atoms, 8 k-points, 7 steps) on 16 vCPUs, summing to 14 min.", "r²SCAN single point with band energies, 5 runs: from 16 s (64 atoms, 18 k-points, bands at 1 k-point) to 8.7 min (320 atoms, 3 k-points, bands at 11 k-points, cell with vacuum) on 16 vCPUs, summing to 19 min.", "r²SCAN single point with band energies (64 atoms, 8 k-points, bands at 1 k-point): 19 s on 4 vCPUs (Intel Xeon).", "HSE06 single point with band energies (64 atoms, 8 k-points, bands at 1 k-point): 95 s on 16 vCPUs (Intel Xeon).", "HSE06 single point, 4 runs (cell with vacuum): from 97 s (64 atoms, 6 k-points) to 8.6 min (192 atoms, 2 k-points) on 16 vCPUs, summing to 20 min.", "Together these used 33 vCPU-hours.", "These runs were for 4 cuts of its faces together."]}}